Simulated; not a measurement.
{"formula": "NbNiPd", "space_group": "Cmcm", "property": "electric field gradients and quadrupole couplings", "method": {"name": "r²SCAN", "program": "our DFT code", "known_error": "In our tests on 74 crystals, 83 quadrupole couplings of various elements lay typically 10% from the measured ones, and within 25% four times in five, though small ones can be far off."}, "notes": ["The gradients are for atoms at rest. Vzz is the tensor's principal value of largest size. A coupling is the size of eQVzz/h, for the isotope's tabulated quadrupole moment Q (Stone, IAEA, INDC(NDS)-0833, 2021).", "The gradient at Pd is what is left of large parts that cancel. In our repeats of gradients over 0.3 × 10²¹ V/m² that passed our other checks, our DFT code's and VASP's sizes differed by over a quarter at 3 of 36 sites of Pd and 12 of 55 of Pt.", "The gradient at Ni is less sure than the known error says. In our repeats of gradients over 0.3 × 10²¹ V/m² that passed our other checks, our DFT code's and VASP's sizes differed by over a quarter at 17 of 48 sites of Ni and 12 of 44 of Ir, against 4% of all others."], "caution": "Some of these results are doubtful; see the notes after them.", "structure": {"cell": {"a": 2.761, "b": 14.022, "c": 4.387}, "sites": [["Nb", "4c", 0, 0.1038, 0.25], ["Ni", "4c", 0, 0.4493, 0.25], ["Pd", "4c", 0, 0.7846, 0.25]], "relaxed_in": "r²SCAN", "starting_structure": "a calculated one from the Alexandria database"}, "values": {"sites": {"Nb": {"Vzz_1e21_V_per_m2": 5.28, "asymmetry": 0.15, "Vzz_axis": "along a (towards a neighbouring Nb)", "isotope": "93Nb", "quadrupole_coupling_size_MHz": 40.8, "highest_NQR_line_MHz": 6.79}, "Ni": {"Vzz_1e21_V_per_m2": -1.51, "asymmetry": 0.32, "isotope": "61Ni", "quadrupole_coupling_size_MHz": 5.92, "highest_NQR_line_MHz": 3.01}, "Pd": {"Vzz_1e21_V_per_m2": -5.09, "asymmetry": 0.3, "isotope": "105Pd", "quadrupole_coupling_size_MHz": 81.3, "highest_NQR_line_MHz": 24.0}}}, "ground_state": {"method": "r²SCAN", "program": "our DFT code", "energy_above_hull_meV_per_atom": 15, "magnetic_order": "none"}, "notes_on_the_results": {"notes": ["By Löwdin's projections, Nb's d orbitals hold 4.37 electrons, and dxy + dx²−y² − (dxz + dyz)/2 − dz² is −0.14, with z along the axis of Vzz. These counts move charge from anions to cations, so they compare only between sites with like neighbours, and to about 0.03 electron. A positive imbalance makes Vzz more positive, but uneven p orbitals, which aren't counted, often outweigh it.", "At Ni and Pd, a coarser mesh of k-points may change the gradient by up to a quarter, or by 0.04 × 10²¹ V/m² where it is small."]}, "run_times": {"this_property": ["Our DFT code, r²SCAN single point with electric field gradients (6 atoms, 4,800 k-points): 19 s on 16 vCPUs (AMD EPYC).", "Our DFT code, r²SCAN single point with electric field gradients (6 atoms, 2,304 k-points): 30 s on 4 vCPUs (AMD EPYC).", "Our DFT code, r²SCAN single point (6 atoms, 1,080 k-points): 24 s on 4 vCPUs (AMD EPYC).", "Together these used 8.7 vCPU-minutes."]}}